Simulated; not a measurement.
{"formula": "SrPd2Si2", "space_group": "I4/mmm", "property": "pair of antisites", "of": {"defect": "Pd and Si on each other's sites", "charge": 0}, "method": {"name": "r²SCAN supercell, relaxed in a fixed cell", "program": "dft", "known_error": "It wasn't checked against measurement; in our tests larger cells changed it by up to 0.52 eV, and may change it by more where the two atoms aren't neighbours or leave their sites."}, "notes": ["Two nearby atoms of unlike elements, from among Pd, Si and Sr, were exchanged in a supercell of 50 atoms that repeats every 9.6 Å, and all atoms were relaxed in the fixed cell."], "structure": {"cell": {"a": 4.313, "c": 9.949}, "sites": [["Sr", "2a", 0, 0, 0], ["Pd", "4d", 0, 0.5, 0.25], ["Si", "4e", 0, 0, 0.3733]], "relaxed_in": "r²SCAN", "starting_structure": "a calculated one from the Materials Project"}, "values": {"energy_to_exchange_two_nearby_atoms_eV": 0.88}, "ground_state": {"method": "r²SCAN", "program": "dft", "energy_above_hull_meV_per_atom": 0, "magnetic_order": "none"}, "notes_on_the_results": {"notes": ["The cheapest pair that stays exchanged is Pd–Si (2.48 Å), whose exchange takes 0.88 eV.", "The mean distance to the atoms that were nearest to each site goes from 2.48 to 2.48 Å with Si on Pd's site (3 Si and 1 Pd) and from 2.49 to 2.68 Å with Pd on Si's site (2 Si and 3 Pd, which end at 2.41 to 2.88 Å).", "A learned potential (PET-OMat) gave DFT its first guesses, and found no other low minimum by pushing the atoms around this pair, leaving aside any in which it goes back. Also relaxed: Pd–Sr (5.43 Å), 2.87 eV higher. Pd–Sr (3.29 Å) and Si–Sr (3.30 Å) don't count, since on relaxing one of the two atoms goes back to its own site. A further pair was relaxed only with that potential, which puts Si–Sr (3.71 Å) higher, though it can misrank them."]}, "run_times": {"this_property": ["The learned potential PET-OMat, relaxations of a supercell with an antisite pair, 2 runs (50 atoms): 34 s (1 defect position) and 62 s (4 defect positions) on 16 vCPUs.", "r²SCAN relaxation in a fixed cell, 7 runs (50 atoms, 18 k-points): from 25 s (5 steps) to 5.5 min (17 steps) on 16 vCPUs, summing to 16 min.", "r²SCAN single point, 13 runs: from 11 s (5 atoms, 1,500 k-points) to 8.9 min (50 atoms, 150 k-points) on 16 vCPUs, summing to 27 min.", "r²SCAN single point (5 atoms, 180 k-points): 14 s on 4 vCPUs (Intel Xeon).", "Together these used 12 vCPU-hours.", "Its runs, timed or not, include those on the perfect crystal."]}}